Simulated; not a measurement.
{"formula": "Ta2N", "space_group": "P-31m", "property": "dilute substitutional solute", "of": {"solute": "Rh"}, "method": {"name": "r²SCAN supercell, relaxed in a fixed cell and corrected for its strain", "program": "dft", "known_error": "In pure non-magnetic metals, plain r²SCAN missed 22 measured heats of solution by 0.13 eV on average and up to 0.5, 32 changes of volume by 0.6 Å³ and up to 3.8, with transition metals' the worst, and 18 bindings with a vacancy by 0.07 eV and up to 0.2, and all three heats at saturation were 0.3 to 0.7 eV too high; no compound was checked."}, "notes": ["One atom of Rh took the place of one of Ta or N in a supercell of 72 atoms that repeats every 9.9 Å, and the atoms were relaxed in the fixed cell. Each of three unlike sites was calculated.", "No site between the atoms was calculated. Each relaxation kept its starting symmetry, so a lower form with less would have been missed. Zero-point motion and the entropy of vibrations are left out.", "An element's sites are numbered in the order in which the structure lists them.", "The values leave out spin–orbit coupling."], "structure": {"cell": {"a": 5.292, "c": 4.928}, "sites": [["Ta", "6k", 0.3333, 0, 0.2466], ["N", "1a", 0, 0, 0], ["N", "2d", "1/3", "2/3", 0.5]], "relaxed_in": "r²SCAN", "starting_structure": "a calculated one from the Materials Project"}, "values": {"replaces": "Ta", "heat_of_solution_from_its_element_eV": 1.75, "chemical_potential_of_the_replaced_atom_for_that_heat_from_its_element_eV": -0.39, "heat_of_solution_at_saturation_eV": 2.5, "change_of_volume_Å3_per_solute_atom": -0.2}, "ground_state": {"method": "r²SCAN", "program": "dft", "energy_above_hull_meV_per_atom": 0, "magnetic_order": "none"}, "notes_on_the_results": {"notes": ["Its heat of solution on Ta is 1.75 eV, counted from fcc Rh (space group Fm-3m). That is for the growth of the host that favours the solute most, with a chemical potential, counted from the element at 0 K, of −0.39 eV for Ta, in equilibrium with solid TaN from the Materials Project. It would be 4.10 eV on N2 and 5.08 eV on N1, in the growth that favours each. At saturation the heat on Ta is 2.50 eV, with chemical potentials, counted from the elements at 0 K, of −0.76 eV for Rh and −0.39 eV for Ta, in equilibrium with solid TaN from the Materials Project and solid TaRh₂ from our own calculations. The higher that is, the less dissolves.", "Relaxing moves the nearest atoms: 3 N by 0.11 Å outwards on average. By the cell's stress and the host's bulk modulus, each atom of Rh would hardly change the crystal's volume, by −0.2 Å³. The Rh has next to no moment."]}, "run_times": {"this_property": ["Choice of a supercell: 2 s on 16 vCPUs (Intel Xeon).", "r²SCAN single point, 3 runs (9 atoms, 1,200 k-points): 18 to 19 s each on 4 vCPUs (AMD EPYC), summing to 55 s.", "r²SCAN single point, 6 runs (72 atoms): from 41 s (3×3×3 k-mesh, spin-polarised) to 3.5 min (150 k-points) on 16 vCPUs (AMD EPYC), summing to 10 min.", "r²SCAN relaxation in a fixed cell, 6 runs (72 atoms, 3×3×3 k-mesh): from 28 s (4 steps) to 2.2 min (9 steps) on 16 vCPUs, summing to 7.0 min.", "Together these used 4.7 vCPU-hours.", "Its runs, timed or not, include those on the perfect crystal, but not any shared ones behind its elements' energies and its competing phases."]}}